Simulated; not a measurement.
{"formula": "K2BiNpO6", "space_group": "Fm-3m", "property": "refractive index and optical absorption", "method": {"name": "r²SCAN by independent particles, moved to HSE06's gap, without excitons, local fields, phonons or spin–orbit coupling", "program": "dft", "known_error": "In our tests on 54 crystals with direct gaps over 1.2 eV, it missed the refractive index measured below the gap by 3% on average, while Abbe numbers were about a quarter too high, and absorption near the edge was often only half the measured."}, "notes": ["The onsets share the error of HSE06's gap. In our three tests on gaps that end in an empty f level, HSE06 without spin–orbit coupling lay 0 to 1.1 eV above the measured optical gap.", "The remaining notes are on the crystal's structure and ground state.", "Where empty 5f levels set the gap, that in r²SCAN can be far narrower than a hybrid functional's, and we haven't tested it against measurement.", "With spin–orbit coupling a gap in r²SCAN is usually too narrow, so it needn't be nearer the real one than the gap without."], "caution": "Some of these results are doubtful; see the notes after them.", "structure": {"cell": {"a": 8.655}, "sites": [["K", "8c", 0.25, 0.25, 0.25], ["Bi", "4a", 0, 0, 0], ["Np", "4b", 0.5, 0.5, 0.5], ["O", "24e", 0.2669, 0, 0]], "relaxed_in": "r²SCAN", "starting_structure": "a calculated one from the Alexandria database"}, "values": {"refractive_index_at_long_wavelengths": 2.31, "electronic_permittivity": 5.33, "refractive_index_at_589_nm": 2.47, "abbe_number": null, "onset_of_direct_absorption_at_1_per_μm_eV": 3.07, "onset_above_band_gap_eV": 1.01, "onset_of_direct_absorption_at_10_per_μm_eV": 3.85, "direct_absorption_at_589_nm_per_μm": 0.0088, "efficiency_of_an_ideal_solar_cell_0.5_μm_thick_by_direct_absorption_percent": 2.2}, "ground_state": {"method": "r²SCAN", "program": "dft", "energy_above_hull_meV_per_atom": 36, "magnetic_order": "none"}, "notes_on_the_results": {"notes": ["Every transition is moved up by 1.36 eV, which makes the least direct gap 2.05 eV, as in HSE06. That is also its band gap.", "The transition across r²SCAN's least direct gap, at Γ, is forbidden or nearly so: its Kane energy 2|p|²/m is under 0.01 eV. The first transition at that point whose mean Kane energy is 1 eV or more lies 1.96 eV higher.", "Direct absorption that is under 1 per μm, but can still matter in a thick piece, begins at the least direct gap of 2.05 eV.", "Up to 9 eV, the mean ε₂, smoothed by 0.1 eV, has peaks of 0.87 at 3.2 eV, 14 at 4.3 eV, 6.3 at 6.3 eV and 2.7 at 8.1 eV.", "Light of 589 nm lies above the direct gap, so the index there is the real part of a complex one, which we haven't tested and which can change fast with the wavelength. The index rises by 0.1425 from 656 to 486 nm, for an Abbe number of 10.3, which doesn't count, since the crystal absorbs at or near those wavelengths.", "Sunlight (AM1.5G) offers 13.4 mA/cm² above the band gap of 2.05 eV, of which a film 500 nm thick on a mirror, with no reflection at its front, absorbs 1.4. With only the radiative loss of a perfect absorber with that gap, a film's efficiency would be 2.2%. That is as uncertain as the absorption near the edge.", "The shift exceeds the gap that it corrects, so the strength of the absorption near the edge is uncertain. With an empty 5f shell, the real absorption can begin far under HSE06's gap. UO₃'s begins about 1 eV under it (Wei et al., Chem. Sci. 16, 6744, 2025), and uranyl salts absorb from 2.5 eV (Skrodzki et al., Sci. Rep. 8, 11629, 2018), though our HSE06 gives UO₂F₂ a gap of 5.0 eV. If p, d or f levels of Bi and Np form a band edge, spin–orbit coupling mixes them, which can brighten a weak or forbidden transition, though not one that parity forbids. r²SCAN misplaces the f levels of Np, so the transitions from or to them are unreliable.", "Spin–orbit coupling, which is left out, narrows the least direct gap by 0.18 eV, and may move the onsets by as much. The absorption at 589 nm could then be much stronger. A solar cell's efficiency could be far from this one."]}, "run_times": {"this_property": ["HSE06 single point with band energies (10 atoms, 5×5×5 k-mesh, bands at 3 k-points): 42 s on 16 vCPUs (AMD EPYC).", "r²SCAN single point with independent-particle optics, 2 runs (10 atoms, 6×6×6 k-mesh): 9 s (1 k-point for the optics, 26 empty bands) and 58 s (46 empty bands, k·p interpolation between the k-points) on 4 vCPUs (AMD EPYC).", "Together these used 16 vCPU-minutes."]}}